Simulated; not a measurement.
{"material": "amorphous SiO₂/largely crystalline HfO₂ with an oxide layer of 50% Lu and 50% Sc", "family": "dipole layers between amorphous silica and largely crystalline hafnia", "design": {"dopant": "Sc", "codopant": "Lu", "share": 50}, "added_cations_1e14_per_cm2": {"Lu": 3.63, "Sc": 3.63}, "method": "Learned potentials made this structure. NEP89 quenched the two films, and PET-MAD relaxed them, and then, with every mass set to 25 u, melted the middle of the stack at 5000 K, held it at 3200 K for 4.5 ps, cooled it to 1400 K in 9 ps and then to 100 K, and relaxed it. r²SCAN at 500 eV (PAW, Γ point, dipole correction) then relaxed it for up to 12 steps, towards 0.12 eV/Å. Atoms tagged 0 stayed where the potentials put them, and those tagged 2 moved as one body. The undoped stacks' and crystalline oxides' values were calculated beforehand in the DFT code, with the same PAW files. A threshold shift is the vacuum step of a blank, which is the same stack with a layer of HfO₂, less this stack's.", "check_against_measurements": "This method missed its check: for six elements, differences between mean shifts were 0.32 V off, where 0.25 was allowed and predicting no change gives 0.44. That supports a large change's direction, and not its size. The other quantities are unchecked. No measured shift was compared for Lu. Measured with Sc alone, in other stacks: −0.05 V for a whole film of its oxide, with fixed charge taken out (Adachi et al., ECS Transactions 11(4), 157, 2007).", "limits": "There is no silicon channel, gate metal or fixed charge, and the layer was put at the interface by hand. The potentials have no explicit long-range electrostatics. PET-MAD's energies favour large dipoles more than r²SCAN's do, so it probably exaggerates differences between layers. The slab's free faces can set its gap. The melt's height is fixed by an assumed volume for each oxide, which the added thickness mostly repeats.", "note": "This is one small glass. Its step scatters from glass to glass by 0.6 to 1.2 V, depending on the layer, so only the mean of many is a prediction. A state's shares are as the DFT code divides it among the atoms, and another division would give other shares.", "zero_of_the_shifts": "The blank only adds HfO₂ to HfO₂, which should shift nothing, yet its vacuum step lies 0.26 ± 0.05 V from that of the stack with no layer, for an unknown cause. So the zero of these shifts is unsure by about that much, and those from the blank were mostly more negative than the measured ones. This layer's mean shift is negative from the blank and positive from the stack with no layer, so the calculation doesn't show which way it moves a threshold.", "threshold_shift_of_all_cells_V": {"mean": -0.151, "standard_error": 0.079, "cells": 128, "mean_from_the_stack_with_no_layer": 0.113}, "r2SCAN": {"vacuum_step_hafnia_less_silica_eV": -1.841, "slab_gap_eV": 3.832, "highest_filled_state_shares": {"Si": 0.03, "O": 0.94, "Hf": 0.0, "Sc": 0.01, "Lu": 0.02}, "lowest_empty_state_shares": {"Si": 0.02, "O": 0.27, "Hf": 0.07, "Sc": 0.63, "Lu": 0.01}, "threshold_shift_V": 0.6, "largest_force_left_eV_per_angstrom": 0.092, "dopants": {"Lu": {"effective_coordination_number": 5.81, "oxygen_bond_angstrom": 2.219, "share_of_its_oxygens_on_Si": 0.42, "share_of_its_oxygens_on_Hf": 0.71}, "Sc": {"effective_coordination_number": 4.64, "oxygen_bond_angstrom": 2.054, "share_of_its_oxygens_on_Si": 0.83, "share_of_its_oxygens_on_Hf": 0.33}}, "Si_O_Si_bridges": 36, "oxygens_on_one_Si": 24, "O_O_bonds": 0}, "structure_from_the_learned_potentials": {"cell_angstrom": [10.5, 10.5, 29.0], "elements": "Si Si O O O O Si Si O Si Si Si O O Si O O O O O Si Si Si O Si Si O O Si Si O Si O O O O O Si Si O O O O O O O O O O O Si O Si O O O Si O O O Si O O O O O O O O Si Si O O O O O Hf Hf Hf O O O Hf O O O O O Hf O Hf O Hf O O O O Hf O O Hf O Hf Hf Hf O O Hf Hf O Hf O O O O O Hf O O O O O Hf Hf Hf O Hf O Hf O O O O O O Hf O O O O O Hf O Hf Sc Lu O O O O Lu Sc Sc O Lu Lu O O O O Sc O O O", "tags": "11101110100010000010101010011111000100001110011001001010010111100110010111211111121212222121212112221222111211222212111221212112221111222222112111111111111111111111", "positions_angstrom": [[1.58, 0.371, 12.049], [8.028, 1.156, 9.268], [1.968, 5.724, 9.632], [2.651, 1.291, 7.266], [3.506, 8.884, 11.175], [8.108, 8.564, 12.836], [3.399, 4.337, 12.823], [8.625, 1.405, 6.156], [6.882, 4.489, 18.25], [2.862, 2.906, 7.196], [1.826, 6.92, 8.549], [10.411, 3.842, 6.107], [3.298, 4.055, 11.242], [6.499, 3.457, 7.43], [7.624, 4.631, 7.474], [4.256, 3.054, 6.275], [7.015, 5.874, 6.65], [8.949, 10.359, 5.734], [5.998, 7.096, 12.1], [7.37, 8.236, 5.608], [0.156, 9.494, 14.08], [3.783, 0.12, 7.304], [2.295, 4.139, 9.936], [3.461, 9.398, 6.272], [7.054, 8.22, 11.663], [7.291, 8.768, 8.814], [8.755, 1.414, 7.8], [0.937, 1.718, 12.712], [0.31, 4.167, 16.323], [7.614, 4.049, 10.366], [0.681, 9.604, 12.561], [6.169, 5.549, 12.628], [2.096, 7.242, 5.403], [6.136, 8.044, 7.924], [7.091, 1.838, 5.67], [3.66, 2.89, 13.696], [9.135, 4.276, 7.02], [0.604, 6.722, 5.89], [6.324, 7.329, 6.461], [3.176, 3.6, 8.655], [5.639, 0.912, 13.273], [3.013, 8.398, 17.056], [7.253, 2.499, 9.844], [7.843, 4.937, 9.038], [9.776, 2.42, 5.525], [7.64, 7.982, 10.184], [1.645, 8.353, 9.308], [1.421, 3.504, 6.69], [3.222, 7.095, 7.726], [8.979, 4.179, 11.18], [3.409, 7.758, 6.248], [8.639, 8.682, 7.855], [7.533, 5.826, 18.963], [4.869, 7.239, 5.739], [6.226, 9.622, 11.621], [10.0, 7.893, 5.626], [8.78, 8.806, 6.207], [1.819, 0.222, 10.468], [7.026, 10.352, 9.062], [6.412, 4.574, 11.336], [4.972, 1.968, 14.351], [7.311, 5.493, 13.748], [9.746, 4.241, 17.55], [5.224, 0.85, 7.079], [3.758, 9.966, 8.764], [1.118, 2.709, 16.088], [0.999, 3.264, 10.233], [0.204, 5.249, 5.27], [0.657, 6.54, 7.508], [2.707, 9.442, 9.89], [5.748, 2.313, 6.558], [8.986, 0.877, 10.593], [4.025, 1.009, 15.334], [6.205, 2.497, 19.914], [7.899, 2.495, 23.725], [8.485, 2.214, 16.206], [9.758, 0.64, 16.339], [4.904, 4.152, 19.434], [4.848, 7.839, 19.6], [4.244, 8.743, 14.424], [8.942, 2.606, 19.599], [2.649, 5.999, 23.718], [9.861, 7.585, 19.63], [10.341, 2.498, 23.668], [9.092, 9.283, 16.557], [7.901, 5.993, 23.72], [2.642, 9.498, 23.722], [10.295, 7.75, 21.711], [9.046, 7.747, 23.297], [1.006, 10.46, 15.127], [6.459, 9.494, 22.197], [0.979, 2.341, 19.99], [9.046, 0.744, 23.3], [8.687, 0.701, 18.111], [7.572, 4.241, 21.908], [6.294, 6.115, 20.018], [0.953, 9.669, 20.113], [3.793, 0.746, 23.298], [5.045, 0.745, 21.713], [7.574, 0.742, 21.911], [4.504, 9.635, 12.718], [5.046, 7.744, 21.711], [3.793, 7.748, 23.294], [3.795, 4.247, 23.299], [10.011, 0.679, 19.673], [0.729, 0.65, 17.905], [9.988, 4.509, 14.914], [1.209, 6.0, 22.191], [4.588, 9.499, 16.208], [3.558, 9.347, 19.753], [6.459, 5.994, 22.196], [7.573, 7.746, 21.909], [5.045, 4.245, 21.714], [10.296, 0.746, 21.712], [3.43, 0.578, 17.942], [10.342, 5.999, 23.665], [2.48, 2.441, 18.32], [6.573, 9.307, 15.706], [0.699, 7.904, 18.2], [2.323, 7.75, 21.903], [2.324, 0.749, 21.906], [6.166, 9.521, 20.07], [6.458, 2.492, 22.198], [7.539, 2.399, 18.137], [1.206, 9.499, 22.192], [8.892, 5.623, 19.833], [4.887, 0.687, 19.558], [10.337, 9.499, 23.667], [1.21, 2.498, 22.194], [2.648, 2.498, 23.723], [1.574, 4.214, 18.392], [8.95, 9.358, 19.733], [3.886, 6.057, 19.242], [6.156, 0.836, 17.967], [5.084, 9.494, 23.665], [9.046, 4.243, 23.295], [5.09, 2.494, 23.671], [5.092, 5.998, 23.671], [7.894, 9.495, 23.73], [2.324, 4.248, 21.908], [0.886, 6.038, 20.031], [10.388, 4.141, 19.552], [10.296, 4.244, 21.709], [2.028, 9.549, 18.381], [2.122, 1.651, 14.526], [7.829, 0.44, 12.549], [2.053, 5.024, 13.366], [1.323, 5.495, 16.186], [8.024, 7.206, 18.257], [4.695, 5.2, 13.198], [7.424, 9.382, 18.053], [10.042, 2.604, 11.391], [0.724, 6.02, 14.35], [6.05, 2.916, 14.974], [8.005, 3.585, 14.475], [2.107, 6.272, 18.06], [2.945, 0.386, 12.928], [3.681, 2.417, 19.919], [10.444, 7.933, 14.452], [5.456, 8.422, 17.808], [8.163, 8.506, 14.934], [4.052, 3.595, 17.765], [9.196, 10.304, 14.274], [8.592, 2.281, 13.007]]}, "structure_after_r2SCAN": {"cell_angstrom": [10.5, 10.5, 29.0], "elements": "Si Si O O O O Si Si O Si Si Si O O Si O O O O O Si Si Si O Si Si O O Si Si O Si O O O O O Si Si O O O O O O O O O O O Si O Si O O O Si O O O Si O O O O O O O O Si Si O O O O O Hf Hf Hf O O O Hf O O O O O Hf O Hf O Hf O O O O Hf O O Hf O Hf Hf Hf O O Hf Hf O Hf O O O O O Hf O O O O O Hf Hf Hf O Hf O Hf O O O O O O Hf O O O O O Hf O Hf Sc Lu O O O O Lu Sc Sc O Lu Lu O O O O Sc O O O", "tags": "11101110100010000010101010011111000100001110011001001010010111100110010111211111121212222121212112221222111211222212111221212112221111222222112111111111111111111111", "positions_angstrom": [[1.587, 0.311, 11.958], [8.051, 1.135, 9.26], [1.986, 5.734, 9.645], [2.651, 1.291, 7.266], [3.48, 8.806, 11.114], [8.136, 8.452, 12.741], [3.44, 4.213, 12.78], [8.625, 1.405, 6.156], [7.003, 4.225, 18.104], [2.862, 2.906, 7.196], [1.826, 6.92, 8.549], [10.411, 3.842, 6.107], [3.352, 3.993, 11.195], [6.499, 3.457, 7.43], [7.624, 4.631, 7.474], [4.256, 3.054, 6.275], [7.015, 5.874, 6.65], [8.949, 10.359, 5.734], [5.99, 7.013, 12.065], [7.37, 8.236, 5.608], [0.205, 9.333, 13.921], [3.783, 0.12, 7.304], [2.307, 4.142, 9.93], [3.461, 9.398, 6.272], [7.051, 8.123, 11.604], [7.291, 8.768, 8.814], [8.755, 1.414, 7.8], [0.94, 1.631, 12.656], [0.355, 3.962, 16.195], [7.635, 4.039, 10.364], [0.699, 9.512, 12.403], [6.166, 5.48, 12.624], [2.096, 7.242, 5.403], [6.136, 8.044, 7.924], [7.091, 1.838, 5.67], [3.713, 2.766, 13.624], [9.135, 4.276, 7.02], [0.604, 6.722, 5.89], [6.324, 7.329, 6.461], [3.176, 3.6, 8.655], [5.669, 0.806, 13.205], [3.139, 8.135, 16.921], [7.314, 2.485, 9.848], [7.843, 4.937, 9.038], [9.776, 2.42, 5.525], [7.65, 7.911, 10.133], [1.605, 8.361, 9.264], [1.421, 3.504, 6.69], [3.222, 7.095, 7.726], [8.986, 4.172, 11.203], [3.409, 7.758, 6.248], [8.639, 8.682, 7.855], [7.672, 5.561, 18.802], [4.869, 7.239, 5.739], [6.234, 9.527, 11.548], [10.0, 7.893, 5.626], [8.78, 8.806, 6.207], [1.837, 0.221, 10.385], [7.026, 10.352, 9.062], [6.416, 4.512, 11.333], [5.003, 1.844, 14.295], [7.308, 5.425, 13.748], [9.798, 4.048, 17.426], [5.224, 0.85, 7.079], [3.758, 9.966, 8.764], [1.107, 2.489, 15.941], [1.003, 3.28, 10.234], [0.204, 5.249, 5.27], [0.657, 6.54, 7.508], [2.693, 9.414, 9.844], [5.748, 2.313, 6.558], [9.027, 0.818, 10.552], [4.053, 0.872, 15.25], [6.339, 2.219, 19.765], [8.042, 2.219, 23.558], [8.56, 2.008, 16.07], [9.841, 0.427, 16.185], [5.041, 3.897, 19.275], [4.971, 7.576, 19.437], [4.288, 8.631, 14.326], [9.083, 2.338, 19.437], [2.792, 5.724, 23.551], [9.994, 7.318, 19.472], [10.484, 2.222, 23.5], [9.204, 9.047, 16.399], [8.044, 5.718, 23.552], [2.785, 9.223, 23.555], [10.438, 7.475, 21.544], [9.188, 7.471, 23.13], [1.079, 10.258, 14.98], [6.602, 9.219, 22.03], [1.122, 2.08, 19.828], [9.189, 0.468, 23.132], [8.781, 0.45, 17.96], [7.715, 3.966, 21.741], [6.434, 5.864, 19.853], [1.077, 9.388, 19.954], [3.936, 0.47, 23.13], [5.188, 0.469, 21.546], [7.717, 0.467, 21.744], [4.514, 9.542, 12.633], [5.188, 7.468, 21.543], [3.936, 7.472, 23.127], [3.938, 3.971, 23.132], [10.131, 0.411, 19.504], [0.838, 0.378, 17.744], [10.002, 4.335, 14.809], [1.352, 5.724, 22.024], [4.694, 9.318, 16.114], [3.681, 9.076, 19.603], [6.602, 5.718, 22.029], [7.716, 7.47, 21.742], [5.188, 3.97, 21.547], [10.439, 0.47, 21.544], [3.546, 0.312, 17.802], [10.485, 5.723, 23.497], [2.611, 2.188, 18.178], [6.663, 9.126, 15.578], [0.83, 7.632, 18.046], [2.466, 7.475, 21.736], [2.467, 0.474, 21.739], [6.304, 9.249, 19.909], [6.601, 2.216, 22.03], [7.645, 2.133, 17.987], [1.349, 9.224, 22.025], [9.011, 5.36, 19.706], [5.009, 0.416, 19.405], [10.48, 9.224, 23.5], [1.353, 2.223, 22.027], [2.791, 2.223, 23.556], [1.656, 3.94, 18.176], [9.088, 9.088, 19.562], [4.009, 5.791, 19.101], [6.243, 0.572, 17.807], [5.227, 9.219, 23.498], [9.189, 3.968, 23.128], [5.233, 2.219, 23.504], [5.234, 5.723, 23.503], [8.037, 9.22, 23.563], [2.467, 3.972, 21.741], [1.026, 5.764, 19.858], [10.509, 3.878, 19.393], [10.439, 3.969, 21.542], [2.139, 9.284, 18.23], [2.168, 1.496, 14.429], [7.847, 0.342, 12.483], [2.056, 4.841, 13.293], [1.364, 5.285, 16.034], [8.163, 6.932, 18.083], [4.698, 5.115, 13.201], [7.547, 9.11, 17.901], [10.043, 2.574, 11.362], [0.72, 5.838, 14.217], [6.074, 2.776, 14.96], [8.006, 3.467, 14.423], [2.246, 6.009, 17.883], [2.954, 0.295, 12.836], [3.816, 2.169, 19.764], [10.488, 7.766, 14.259], [5.576, 8.164, 17.655], [8.23, 8.298, 14.8], [4.161, 3.361, 17.62], [9.258, 10.15, 14.161], [8.602, 2.179, 12.949]]}, "run_times": ["melt and quench of 2 cells with the learned potential PET-MAD, 64 runs (164 atoms): 2,068 to 5,318 s each on 4 vCPUs (AMD EPYC, Intel Xeon).", "r²SCAN relaxation, 128 runs (164 atoms): 130 to 958 s each on 16 vCPUs (AMD EPYC, Intel Xeon).", "HSE06 single point, 4 runs (164 atoms): 495 to 709 s each on 16 vCPUs (AMD EPYC)."]}